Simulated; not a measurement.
{"formula": "Ba2BiCu3O6", "space_group": "P4/mmm", "property": "a calculation that gave no result", "of": {"calculation": "magnetocrystalline anisotropy", "settings": {"functional": "r2SCAN", "self-consistent": false}}, "method": {"name": "magnetocrystalline anisotropy, for the crystal as relaxed in r²SCAN+U (U = 3 eV on Cu)", "program": "dft"}, "notes": ["The remaining notes are on the crystal's structure and ground state.", "In our tests on ten oxides and oxychlorides of divalent Cu, the gap in r²SCAN with a U missed measured ones by 0.4 eV on average, and was from 1.0 too narrow to 0.4 too wide.", "r²SCAN+U can choose the wrong magnetic order, or give one to a crystal that really has none.", "Where Cu is beyond divalent, the gap and the moments can be false: r²SCAN with a U gave both to LaCuO₃, whose films are paramagnetic metals (Wang et al., arXiv:2504.07369, 2025)."], "structure": {"cell": {"a": 3.894, "c": 11.968}, "sites": [["Ba", "2g", 0, 0, 0.3084], ["Bi", "1a", 0, 0, 0], ["Cu", "1d", 0.5, 0.5, 0.5], ["Cu", "2h", 0.5, 0.5, 0.1469], ["O", "2h", 0.5, 0.5, 0.3487], ["O", "4i", 0, 0.5, 0.1298]], "relaxed_in": "r²SCAN+U (U = 3 eV on Cu)", "starting_structure": "a calculated one from the Alexandria database"}, "ground_state": {"method": "r²SCAN+U", "program": "dft", "energy_above_hull_meV_per_atom": 38, "magnetic_order": "antiferromagnetic"}, "notes_on_the_results": {"notes": ["The anisotropy is not settled, since the spins' response to spin–orbit coupling could not be solved in second variation. Self-consistent runs, which don't need that response, weren't made."]}, "run_times": {"this_calculation": ["r²SCAN single point with force-theorem magnetic anisotropy, stopped by an error (24 atoms, 75 k-points, spin-polarised): 64 s on 16 vCPUs (AMD EPYC).", "r²SCAN single point (24 atoms, 75 k-points, spin-polarised): 1.7 min on 4 vCPUs (AMD EPYC).", "pymatgen, Ewald sums of magnetic dipoles: 1 s on 4 vCPUs (AMD EPYC).", "Together these used 24 vCPU-minutes."]}}